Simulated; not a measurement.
{"formula": "Sc2Ge", "space_group": "P4/nmm", "property": "magnetic ordering temperature, exchange couplings and magnons", "method": {"name": "r²SCAN linear response, with a classical Monte Carlo", "program": "The DFT code and UppASD 6.0.2"}, "notes": ["The spins are turned slightly, with all the electrons free to relax, and the energy is mapped on E = −Σ J e·e over pairs of unit vectors, so a positive J favours parallel spins.", "The model leaves out anisotropy, which can hold a collinear order against a small gain.", "The Curie–Weiss temperature is much rougher than an ordering temperature, and can have the wrong sign where couplings compete.", "A coupling's neighbours are the number of such pairs that an atom of its first site has, on average.", "An element's sites are numbered as they come in the structure."], "caution": "Some of these results are doubtful; see the notes after them.", "values": {"curie_temperature_K": null, "mean_field_temperature_K": null, "curie_weiss_temperature_K": 12, "model_keeps_the_order": false, "magnon_bandwidth_meV": null, "mean_spins_with_what_they_induce_μB": {"Sc1": 0.09}, "chief_couplings": [{"pair": "Sc1–Sc1", "distance_Å": 2.88, "neighbours": 4, "J_meV": 0.54}, {"pair": "Sc1–Sc1", "distance_Å": 4.07, "neighbours": 4, "J_meV": -0.01}, {"pair": "Sc1–Sc1", "distance_Å": 5.76, "neighbours": 4, "J_meV": 0.13}, {"pair": "Sc1–Sc1", "distance_Å": 6.44, "neighbours": 8, "J_meV": 0.09}, {"pair": "Sc1–Sc1", "distance_Å": 7.46, "neighbours": 2, "J_meV": 0.02}]}, "structure": {"origin_choice": 2, "cell": {"a": 4.074, "c": 7.458}, "sites": [["Sc", "2a", 0.75, 0.25, 0], ["Sc", "2c", 0.25, 0.25, 0.352], ["Ge", "2c", 0.25, 0.25, 0.7267]], "relaxed_in": "r²SCAN", "starting_structure": "a calculated one from the Alexandria database"}, "ground_state": {"method": "r²SCAN", "program": "dft", "energy_above_hull_meV_per_atom": 57, "magnetic_order": "ferromagnetic", "kind_of_order_is_decided_in_this_method": false}, "notes_on_the_results": {"notes": ["No d or f shell in it has a moment of over 0.25 μB, so the model takes the atoms with the largest moments for its spins. Such moments needn't act as rigid spins, so its temperatures may be far off.", "In this calculation it is a metal.", "All of one atom's couplings add up to: Sc1 +3.18 meV. The model fades them out between 12 and 24 Å, and each sum is of the faded ones, though the chief couplings are given whole.", "Cooled in UppASD, the model ends in another collinear order, 0.03 meV per spin below this order. That gain is 1.6% of the cooled state's energy. In that state the Sc1–Sc1 pairs at 7.46 Å that are parallel in this order have a mean cosine of −1.00, and the Sc1–Sc1 pairs at 8.50 Å that are parallel in this order have a mean cosine of −1.00.", "In a classical Monte Carlo (UppASD) the cooled state orders at 7.9 K, against 13 K in mean field. Since that state isn't the collinear order that was calculated, neither of its temperatures is given as a value. Moments this small change their size as they turn, which the model leaves out, so the temperatures may be wrong by a factor of two or more.", "The response is on a k-mesh of 864 points, with a smearing of 0.1 eV.", "A metal's distant couplings converge slowly. In our test on 142 metals of up to 16 atoms, by the force theorem, a k-mesh 1.5 times as fine, with the couplings faded out by 36 Å, changed the mean-field temperature by a median 1%. It changed those stiffnesses and magnon speeds that we would give as values by a median 3%, and one in ten by over 14%, and it reversed the order's stability against small turns in 9 of the metals.", "The remaining notes are on the crystal's structure and ground state.", "The magnetic order is undecided, since the lowest states are too close to rank with confidence. DFT often gives a metal weak moments that the real one lacks, so this one's may not be real."]}, "run_times": {"this_property": ["r²SCAN single point (6 atoms, 128 k-points, spin-polarised, light settings): 8 s on 4 vCPUs (AMD EPYC).", "r²SCAN single point with exchange couplings (6 atoms, 864 k-points, spin-polarised): 11 min on 8 vCPUs (Intel Xeon).", "UppASD, classical Heisenberg Monte Carlo temperature scan with the model's ground state (2 spins and 938 couplings per cell, supercells of some thousands of spins): 5.7 min on 2 vCPUs (AMD EPYC).", "Together these used 1.7 vCPU-hours."]}}